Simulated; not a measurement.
{"formula": "Sc7Te", "space_group": "Cmcm", "property": "vacancy", "of": {"defect": "Sc vacancy", "site": ["Sc", "8f", 0, 0.4812, 0.1076], "ends_as": "Te on Sc's site beside a vacancy of Te", "charge": 0}, "method": {"name": "r²SCAN supercell, relaxed in a fixed cell", "program": "dft", "known_error": "In 25 pure metals the vacancy's energy was 0.3 eV from the measured one on average and up to 1.1 eV off; no alloy or metallic compound was checked, and of magnetic compounds only two oxides, whose O vacancies were 0.3 and 0.9 eV too high."}, "notes": ["It is in an antiferromagnetic supercell of 96 atoms that repeats every 10.8 Å.", "An element's sites are numbered in the order in which the structure lists them.", "The values leave out spin–orbit coupling."], "caution": "Some of these results are doubtful; see the notes after them.", "values": {"formation_energy_with_its_atom_put_in_its_element_eV": 1.48, "the_same_with_no_atom_moved_eV": 2.0, "element_as": "hcp Sc (space group P6_3/mmc, ferromagnetic in r²SCAN, unlike the real metal; the moments lower that metal by about 40 meV per Sc atom)", "change_of_net_moment_muB": 3.6}, "structure": {"cell": {"a": 3.613, "b": 11.558, "c": 18.695}, "sites": [["Sc", "4c", 0, 0.0636, 0.25], ["Sc", "8f", 0, 0.1436, 0.0137], ["Sc", "8f", 0, 0.2539, 0.6447], ["Sc", "8f", 0, 0.4812, 0.1076], ["Te", "4c", 0, 0.3526, 0.25]], "relaxed_in": "r²SCAN", "starting_structure": "a guess, made by putting other elements into another crystal's structure, and relaxing or resizing it with learned potentials"}, "ground_state": {"method": "r²SCAN", "program": "dft", "energy_above_hull_meV_per_atom": 22, "magnetic_order": "antiferromagnetic", "kind_of_order_is_decided_in_this_method": false}, "notes_on_the_results": {"notes": ["Of the sites that DFT relaxed, the cheapest is Sc4.", "Relaxing moves the nearest atoms: 1 Te by 2.85 Å inwards; 11 Sc by between 0.14 Å inwards and 0.14 Å outwards. One Te atom moves into the empty site and leaves its own, so the defect is an antisite beside a vacancy of Te. The distances that shorten by 0.4 Å or more, to under 3.6 Å, are 1 Sc–Te from 4.96 to 3.12 Å, 2 Sc–Te from 5.84 to 3.13 Å and 2 Sc–Te from 5.25 to 3.26 Å.", "A learned potential (PET-OMat) gave DFT its first guesses. It also pushed the atoms around this vacancy to look for other minima, and the lowest that it reached in that way led DFT to the form that counts. Such a search can miss a still lower one. Also relaxed: Sc4 from its first guess, 0.33 eV higher (its largest move is Sc's 0.16 Å); Sc3, 0.46 eV higher (its largest move is Sc's 0.07 Å); Sc1, 0.49 eV higher (its largest move is Sc's 0.11 Å); Sc2, 0.54 eV higher. That comparison is only on the relaxation's coarser k-points.", "The crystal lies above a mixture that has elemental Sc, so Sc's chemical potential in it may be above the element's, which would raise the energy by as much.", "The remaining notes are on the crystal's structure and ground state.", "The magnetic order is undecided, since the lowest states are too close to rank with confidence. DFT often gives a metal weak moments that the real one lacks, so this one's may not be real."]}, "run_times": {"this_property": ["The learned potential PET-OMat, relaxations of a supercell with a vacancy (95 atoms, 4 defect positions): 46 s on 16 vCPUs (AMD EPYC).", "r²SCAN relaxation in a fixed cell, 6 runs (8 k-points, spin-polarised): from 5.3 min (95 atoms, 5 steps) to 8.8 min (95 atoms, 4 steps) on 16 vCPUs (AMD EPYC), summing to 44 min.", "r²SCAN single point, 7 runs (spin-polarised): from 29 s (32 atoms, 24 k-points) to 34 min (95 atoms, 72 k-points) on 16 vCPUs, summing to 60 min.", "Together these used 28 vCPU-hours.", "Its runs, timed or not, include those on the perfect crystal, but not any shared ones behind its element's energy."]}}